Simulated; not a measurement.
{"formula": "AgSO3F", "space_group": "P2_1", "property": "band gap under pressure", "method": {"name": "r²SCAN, from cells of slightly less and more volume with the shape and atoms relaxed, at 0 K", "program": "dft", "known_error": "In our tests of r²SCAN on nine mostly stiff crystals without moments, the gap's dE/d ln V was on average 1.0 eV from the measured one and its dE/dP 7 meV per GPa, though a soft crystal's error per GPa can be many times that."}, "notes": ["The remaining notes are on the crystal's structure and ground state.", "r²SCAN puts Cu's and Ag's filled d levels too high, so such a compound's gap is typically 0.8 to 1.5 eV too narrow, and can close."], "caution": "Some of these results are doubtful; see the notes after them.", "values": {"gap_slope_with_pressure_meV_per_GPa": -21.0, "gap_slope_with_log_volume_eV": 0.56, "least_direct_gap_slope_with_log_volume_eV": 0.35, "hydrostatic_bulk_modulus_GPa": 26.9}, "structure": {"cell": {"a": 5.402, "b": 8.205, "c": 7.57, "beta": 94.94}, "sites": [["Ag", "2a", 0.2074, 0, 0.1942], ["Ag", "2a", 0.2076, 0.5253, 0.2227], ["S", "2a", 0.2742, 0.2844, 0.6511], ["S", "2a", 0.3231, 0.7619, 0.8228], ["O", "2a", 0.0593, 0.2676, 0.7523], ["O", "2a", 0.2156, 0.6151, 0.8896], ["O", "2a", 0.2201, 0.9144, 0.8791], ["O", "2a", 0.2632, 0.4164, 0.5261], ["O", "2a", 0.4067, 0.2599, 0.1705], ["O", "2a", 0.488, 0.7646, 0.2457], ["F", "2a", 0.2396, 0.7582, 0.6177], ["F", "2a", 0.2587, 0.1233, 0.5315]], "relaxed_in": "r²SCAN", "starting_structure": "a calculated one from the Materials Project"}, "ground_state": {"method": "r²SCAN", "program": "dft", "energy_above_hull_meV_per_atom": 0, "band_gap_eV": 2.94, "magnetic_order": "none"}, "notes_on_the_results": {"notes": ["With 2% less and more volume (steps of 0.02 in ln V), and the shape and atoms relaxed, the pressure changes by +0.58 and −0.50 GPa, which is a bulk modulus of 26.9 GPa. Each 1% of volume changes a by 0.08%, b by 0.07% and c by 0.83%, and the angles too.", "The r²SCAN gap changes by −10 meV when squeezed and by +13 meV when stretched, so dE/d ln V is 0.56 eV and dE/dP is −21.0 meV per GPa.", "The least direct gap changes by −6 meV when squeezed and by +8 meV when stretched, so its dE/d ln V is 0.35 eV and its dE/dP is −13.0 meV per GPa.", "A slope of under 1 eV in the volume is within the method's error, so even its sign is unsure."]}, "run_times": {"this_property": ["r²SCAN relaxation in a fixed cell, 9 runs (24 atoms, 120 k-points): from 25 s (2 steps) to 85 s (7 steps) on 16 vCPUs (AMD EPYC), summing to 6.5 min.", "r²SCAN single point with band energies, 3 runs (24 atoms, 36 k-points, bands at 53 k-points): 14 to 16 s each on 16 vCPUs (AMD EPYC), summing to 44 s.", "Together these used 1.9 vCPU-hours."]}}